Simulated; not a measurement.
{"formula": "LiHC2O2", "space_group": "P-1", "property": "infrared spectrum", "method": {"name": "r²SCAN, from the harmonic vibrations at Γ and the Born charges", "program": "dft", "known_error": "In our tests of r²SCAN on 200 measured infrared and Raman lines of 41 crystals, half of the frequencies were within 1.6% and nine in ten within 7%, soft ones worst, but no intensity was compared with a measurement."}, "notes": ["By symmetry, the optical modes are 18Ag, seen in Raman spectra alone; and 15Au, seen in infrared spectra alone.", "Only a few kinds of bond are examined in naming a mode's motion, so it may also stretch others.", "The lines are at their harmonic, transverse frequencies. Stability away from Γ wasn't calculated. Intensities are areas, averaged over directions and for a mole of the formula as it's written. A relative one has the largest as 100, and is null where symmetry forbids the line. Only the main shares of the kinetic energy are given.", "Harmonic stretches of bonds to H lie several per cent above the real ones.", "The remaining notes are on the crystal's structure and ground state.", "The gap in r²SCAN is typically 20 to 30% too narrow, by our tests."], "structure": {"cell": {"a": 3.329, "b": 4.932, "c": 7.445, "alpha": 77.04, "beta": 86.69, "gamma": 78.76}, "sites": [["Li", "2i", 0.0504, 0.3222, 0.3779], ["H", "2i", 0.3568, 0.3225, 0.9499], ["C", "2i", 0.3, 0.0619, 0.7527], ["C", "2i", 0.4175, 0.1058, 0.9323], ["O", "2i", 0.0968, 0.2726, 0.6457], ["O", "2i", 0.3971, 0.8182, 0.7165]], "relaxed_in": "r²SCAN", "starting_structure": "a measured one from the Crystallography Open Database"}, "values": {"infrared_active_lines": 15, "strongest_line_cm-1": 1585, "its_intensity_km_per_mol": 848, "total_intensity_km_per_mol": 2453, "highest_polar_longitudinal_frequency_cm-1": 3177, "lines": [{"frequency_cm-1": 108, "symmetry": "Ag", "relative_intensity": null, "raman_active": true, "kinetic_energy": "O 54%, C 30%", "motion": "turns C₄H₂O₄ groups"}, {"frequency_cm-1": 112, "symmetry": "Ag", "relative_intensity": null, "raman_active": true, "kinetic_energy": "O 76%", "motion": "turns C₄H₂O₄ groups"}, {"frequency_cm-1": 146, "symmetry": "Ag", "relative_intensity": null, "raman_active": true, "kinetic_energy": "O 64%, C 16%", "motion": "turns C₄H₂O₄ groups"}, {"frequency_cm-1": 179, "symmetry": "Au", "relative_intensity": 0, "raman_active": false, "kinetic_energy": "C 48%, O 36%", "motion": "bends C₄H₂O₄ groups"}, {"frequency_cm-1": 180, "symmetry": "Ag", "relative_intensity": null, "raman_active": true, "kinetic_energy": "O 44%, C 32%, H 24%", "motion": "bends C₄H₂O₄ groups"}, {"frequency_cm-1": 182, "symmetry": "Au", "relative_intensity": 2, "raman_active": false, "kinetic_energy": "O 82%, C 15%", "motion": "bends C₄H₂O₄ groups"}, {"frequency_cm-1": 212, "symmetry": "Au", "relative_intensity": 2, "raman_active": false, "kinetic_energy": "O 63%, C 30%", "motion": "bends C₄H₂O₄ groups"}, {"frequency_cm-1": 302, "symmetry": "Ag", "relative_intensity": null, "raman_active": true, "kinetic_energy": "O 64%, C 20%", "motion": "bends C₄H₂O₄ groups"}, {"frequency_cm-1": 361, "symmetry": "Ag", "relative_intensity": null, "raman_active": true, "kinetic_energy": "Li 76%, O 19%"}, {"frequency_cm-1": 367, "symmetry": "Au", "relative_intensity": 21, "raman_active": false, "kinetic_energy": "Li 77%, O 17%"}, {"frequency_cm-1": 395, "symmetry": "Ag", "relative_intensity": null, "raman_active": true, "kinetic_energy": "Li 73%, O 21%"}, {"frequency_cm-1": 413, "symmetry": "Au", "relative_intensity": 32, "raman_active": false, "kinetic_energy": "Li 85%"}, {"frequency_cm-1": 452, "symmetry": "Ag", "relative_intensity": null, "raman_active": true, "kinetic_energy": "Li 47%, O 46%"}, {"frequency_cm-1": 453, "symmetry": "Au", "relative_intensity": 31, "raman_active": false, "kinetic_energy": "Li 86%"}, {"frequency_cm-1": 511, "symmetry": "Ag", "relative_intensity": null, "raman_active": true, "kinetic_energy": "Li 58%, O 33%"}, {"frequency_cm-1": 592, "symmetry": "Au", "relative_intensity": 5, "raman_active": false, "kinetic_energy": "O 46%, C 41%", "motion": "bends C₄H₂O₄ groups"}, {"frequency_cm-1": 660, "symmetry": "Ag", "relative_intensity": null, "raman_active": true, "kinetic_energy": "C 57%, H 27%, O 17%", "motion": "bends C₄H₂O₄ groups"}, {"frequency_cm-1": 683, "symmetry": "Au", "relative_intensity": 9, "raman_active": false, "kinetic_energy": "O 59%, C 37%", "motion": "bends C₄H₂O₄ groups"}, {"frequency_cm-1": 788, "symmetry": "Ag", "relative_intensity": null, "raman_active": true, "kinetic_energy": "O 57%, C 37%", "motion": "bends C₄H₂O₄ groups"}, {"frequency_cm-1": 816, "symmetry": "Au", "relative_intensity": 6, "raman_active": false, "kinetic_energy": "C 86%", "motion": "bends C₄H₂O₄ groups"}, {"frequency_cm-1": 932, "symmetry": "Ag", "relative_intensity": null, "raman_active": true, "kinetic_energy": "C 63%, H 34%", "motion": "bends C₄H₂O₄ groups"}, {"frequency_cm-1": 981, "symmetry": "Au", "relative_intensity": 1, "raman_active": false, "kinetic_energy": "O 48%, C 44%", "motion": "stretches C–C"}, {"frequency_cm-1": 1000, "symmetry": "Ag", "relative_intensity": null, "raman_active": true, "kinetic_energy": "C 43%, O 39%, H 18%", "motion": "stretches C–C"}, {"frequency_cm-1": 1011, "symmetry": "Au", "relative_intensity": 4, "raman_active": false, "kinetic_energy": "H 91%", "motion": "bends C₄H₂O₄ groups"}, {"frequency_cm-1": 1230, "symmetry": "Au", "relative_intensity": 2, "raman_active": false, "kinetic_energy": "H 76%, C 17%", "motion": "bends C₄H₂O₄ groups"}, {"frequency_cm-1": 1293, "symmetry": "Ag", "relative_intensity": null, "raman_active": true, "kinetic_energy": "H 71%, C 27%", "motion": "bends C₄H₂O₄ groups"}, {"frequency_cm-1": 1400, "symmetry": "Au", "relative_intensity": 75, "raman_active": false, "kinetic_energy": "C 65%, O 34%", "motion": "stretches C–O symmetrically"}, {"frequency_cm-1": 1449, "symmetry": "Ag", "relative_intensity": null, "raman_active": true, "kinetic_energy": "C 64%, O 35%", "motion": "stretches C–O symmetrically"}, {"frequency_cm-1": 1578, "symmetry": "Ag", "relative_intensity": null, "raman_active": true, "kinetic_energy": "C 73%, O 27%", "motion": "stretches C–O antisymmetrically"}, {"frequency_cm-1": 1585, "symmetry": "Au", "relative_intensity": 100, "raman_active": false, "kinetic_energy": "C 72%, O 27%", "motion": "stretches C–O antisymmetrically"}, {"frequency_cm-1": 1690, "symmetry": "Ag", "relative_intensity": null, "raman_active": true, "kinetic_energy": "C 91%", "motion": "stretches C–C antisymmetrically"}, {"frequency_cm-1": 3171, "symmetry": "Ag", "relative_intensity": null, "raman_active": true, "kinetic_energy": "H 91%", "motion": "stretches C–H"}, {"frequency_cm-1": 3177, "symmetry": "Au", "relative_intensity": 0, "raman_active": false, "kinetic_energy": "H 92%", "motion": "stretches C–H"}]}, "ground_state": {"method": "r²SCAN", "program": "dft", "energy_above_hull_meV_per_atom": 159, "magnetic_order": "none"}, "notes_on_the_results": {"notes": ["The Born charges, as means over directions and each element's atoms, are 1.18 for Li, 0.09 for H, 0.76 for C and −1.39 for O. A line's dipole needn't follow from the mean Born charges, since their principal values run from −0.64 to 2.51 for C and from −2.42 to −0.79 for O."]}, "run_times": {"this_property": ["r²SCAN DFPT Γ-point phonons, permittivity and Born charges with their ground state (12 atoms, 100 k-points, further k-points of its own for the field's response): 14 s on 16 vCPUs (AMD EPYC)."]}}